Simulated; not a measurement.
{"formula": "PbAsO2Cl", "space_group": "P2_12_12_1", "property": "relaxed structure and formation energy", "method": {"name": "r²SCAN", "program": "dft", "known_error": "On oxides and halides in our tests, it missed measured formation enthalpies by 0.07 eV per atom and volumes by 1% on average. Its competing phases and elements may have used any of our builds. Put on one zero, their energies agreed within 0.13 meV per atom in nine of ten, but about one magnetic run in fifty ended in another state."}, "notes": ["The values with spin–orbit coupling rest on a further run, with no atom moved. All the others leave it out. In our tests on four compounds of Pb, formation energies lay 0.12 eV per atom below measured enthalpies on average without the coupling, and 0.03 below with it.", "The hull is built from a list of measured and predicted phases of these elements, in the same method. Most of those were relaxed by a learned potential and then loosely by DFT, which in a few left the potential's cell as it was.", "Without spin–orbit coupling, which lowers free atoms of Tl, Pb, Bi and Po, the cohesive energy is too high.", "A label such as Pb1 counts that element's sites, in the structure's order.", "The formation energy is relative to fcc Pb, black As (not its usual form), O₂ molecules and Cl₂ molecules.", "Our list of phases has no other structure of this formula, so none was compared.", "The gap in r²SCAN is typically 20 to 30% too narrow, by our tests.", "With spin–orbit coupling a gap in r²SCAN is usually too narrow, so it needn't be nearer the real one than the gap without."], "caution": "Some of these results are doubtful; see the notes after them.", "structure": {"cell": {"a": 7.007, "b": 9.985, "c": 11.449}, "sites": [["Pb", "4a", 0.0751, 0.0021, 0.4914], ["Pb", "4a", 0.1611, 0.3364, 0.7147], ["As", "4a", 0.0813, 0.6191, 0.4659], ["As", "4a", 0.1982, 0.3074, 0.1995], ["O", "4a", 0.0337, 0.7458, 0.3533], ["O", "4a", 0.1605, 0.4738, 0.1581], ["O", "4a", 0.1657, 0.745, 0.5709], ["O", "4a", 0.2016, 0.4268, 0.9051], ["Cl", "4a", 0.0663, 0.7652, 0.0314], ["Cl", "4a", 0.1551, 0.0203, 0.7587]], "relaxed_in": "r²SCAN", "before_relaxation": {"source": "a measured one from the Crystallography Open Database", "space_group": "P2_12_12_1", "cell": {"a": 6.933, "b": 9.923, "c": 11.374}, "sites": [["Pb", "4a", 0.0756, 0.003, 0.4908], ["Pb", "4a", 0.1612, 0.3328, 0.7161], ["As", "4a", 0.0764, 0.618, 0.4653], ["As", "4a", 0.2019, 0.3096, 0.2006], ["O", "4a", 0.03, 0.746, 0.3526], ["O", "4a", 0.1601, 0.4758, 0.1551], ["O", "4a", 0.1609, 0.7451, 0.5718], ["O", "4a", 0.2064, 0.4312, 0.9018], ["Cl", "4a", 0.0623, 0.77, 0.0337], ["Cl", "4a", 0.1598, 0.0165, 0.7604]]}}, "values": {"formation_energy_eV_per_atom": -1.373, "energy_above_hull_meV_per_atom": 0, "cohesive_energy_eV_per_atom": 3.91, "band_gap_eV": 3.84, "gap_is_direct": true, "least_direct_gap_eV": 3.84, "density_g_per_cm3": 5.8, "volume_Å3_per_atom": 20.03, "magnetic_order": "none", "formation_energy_with_spin_orbit_eV_per_atom": -1.307, "band_gap_with_spin_orbit_eV": 3.33, "least_direct_gap_with_spin_orbit_eV": 3.33, "dimensions_of_bonding": 3, "is_polar": false, "nearest_neighbours_Å": {"As–O": 1.73, "Pb–O": 2.36, "Pb–Cl": 2.82}, "neighbours": {"Pb1": "4 O (2 at 2.39, 1 at 2.80 and 1 at 3.02 Å, the nearest two 76° apart) and 3 Cl (1 at 2.82, 1 at 3.12 and 1 at 3.27 Å) [1 more Cl at 3.45 Å]", "Pb2": "3 O (1 at 2.36, 1 at 2.38 and 1 at 2.79 Å, the nearest two 83° apart) and 4 Cl at 2.89 to 3.31 Å", "As1 and As2": "3 O at 1.73 to 1.84 Å [AsO₃ trigonal pyramid]", "O1 and O3": "2 As at 1.83 to 1.84 Å (120 to 128° apart) and 1 Pb at 2.79 to 2.80 Å", "O2 and O4": "1 As at 1.73 to 1.75 Å and 2 Pb at 2.36 to 2.39 Å", "Cl1": "3 Pb (1 at 2.82, 1 at 3.01 and 1 at 3.31 Å)", "Cl2": "4 Pb at 2.89 to 3.27 Å"}, "shortest_distances_of_other_pairs_Å": {"Pb–As": 3.42}, "lowest_mixture_of_other_formulas": [{"formula": "Pb2As3O6Cl", "space_group": "Pnma", "share_of_atoms": 0.8, "formation_energy_eV_per_atom": -1.363, "structure_is_from": "the Materials Project"}, {"formula": "PbCl2", "space_group": "Pnma", "share_of_atoms": 0.2, "formation_energy_eV_per_atom": -1.399, "structure_is_from": "the Materials Project"}], "energy_above_that_mixture_meV_per_atom": -3}, "measured": ["Measured at an unlisted temperature: a = 6.933 Å, b = 9.923 Å and c = 11.374 Å (Pertlik, Zeitschrift für Kristallographie 184, 191, 1988; COD 8104331). The relaxed volume is 2.4% larger. In the measured cell, the relaxed fractional coordinates put every atom within 0.07 Å of its measured place.", "Measured: volume 19.56 Å³/atom (diffraction)."], "notes_on_the_results": {"notes": ["DFT reaches this structure both by itself and after a learned potential has taken the relaxation's first steps. No distortion of lower symmetry was looked for, except any that an order of spins or orbitals brings, so the crystal may be unstable against one.", "Through its 4 O and 3 Cl, Pb1 shares edges with 4 Pb and 2 As, and corners with 3 Pb and 2 As. Through its 3 O and 4 Cl, Pb2 shares edges with 4 Pb and 1 As, and corners with 5 Pb and 2 As. Through its 3 O, As1 shares edges with 2 Pb, and corners with 1 Pb and 2 As (As–O–As 120 to 128°). Through its 3 O, As2 shares an edge with 1 Pb, and corners with 3 Pb and 2 As (As–O–As 120 to 128°).", "The relaxed crystal is itself among the listed phases, one from the Materials Project, and the Materials Project or the COD lists a sample in its space group.", "No moments survive from a start with parallel spins.", "The band gap is direct, at Γ.", "Its band edges weren't searched for again with spin–orbit coupling, so its gap with that may be too wide."]}, "run_times": {"relaxation_and_ground_state": ["The learned potential PET-MAD, first guess at the structure, which DFT may not use (40 atoms): 22 s on 4 vCPUs (AMD EPYC).", "r²SCAN single point, 3 runs (40 atoms): from 21 s (12 k-points, spin-polarised) to 24 s (54 k-points) on 16 vCPUs (AMD EPYC), summing to 67 s.", "r²SCAN single point (40 atoms, 12 k-points): 24 s on 4 vCPUs (AMD EPYC).", "r²SCAN relaxation, 2 runs (40 atoms, 12 k-points): 22 s (5 steps) and 29 s (7 steps) on 16 vCPUs (AMD EPYC).", "r²SCAN single point with band energies, 2 runs (40 atoms, 12 k-points): 18 s (bands at 4 k-points) and 42 s (bands at 47 k-points) on 16 vCPUs (AMD EPYC).", "r²SCAN+SOC single point with band energies (40 atoms, 12 k-points, bands at 12 k-points): 71 s on 16 vCPUs (AMD EPYC).", "Together these used 69 vCPU-minutes."]}}